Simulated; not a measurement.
{"material": "HfGa₃ on SiGe(001)", "family": "metallic compounds on silicon and germanium", "design": {"semiconductor": "SiGe", "face": "(001)", "contact": "HfGa3"}, "name": "HfGa₃ on SiGe(001)", "semiconductor": "SiGe", "semiconductor_face": "(001)", "contact": "HfGa3", "contact_structure": "relaxed from COD 1522705", "contact_space_group": "I4/mmm", "spin": "none, so any magnetic order is left out", "terminating_element": null, "segregated_element": null, "method": "Periodic cells of alternating semiconductor and contact, each with two interfaces and its own orientation of the contact, which takes the strain. The learned potential PET-MAD chose each cell's endings and arrangement. Our DFT code then relaxed all but the semiconductor's middle in r²SCAN (PAW, 480 eV). A barrier joins r²SCAN's Fermi level to the bulk's HSE06 band edges through the electrostatic potential in that middle, with spin–orbit coupling in the valence edge. It and the interface energy are means of the cell's two interfaces. The interface energy is against the bulk semiconductor and the strained contact, whose strain energy is the learned potential's, at the chemical potentials given, which are in the middle of any range that is left free, and against the pure element for any added atoms. That with no reservoir has each cell at the potentials that favour it least, of those that the two crystals allow. A relaxation has settled once its forces are under 0.12 eV/Å and the next step promises under 0.03 eV, or once they are under 0.35 eV/Å and two steps have gained under 0.03 eV.", "check_against_measurements": {"summary": "This method failed its comparison with measurements on such contacts. Against published barriers of 12 compound contacts on Si and Ge, half of them sputtered nitrides and most with one reading, it was 0.30 eV off (root mean square). The difference between two contacts was 0.36 eV off, which is worse than the 0.26 eV of predicting none, and had the right sign in only 7 of 18 pairs that differ by 0.2 eV or more. Three of the nitrides, including the worst miss, had an amorphous layer at the interface, which the calculation lacks, but it fails without them too. SiGe and interface energies are unchecked. So these values are this method's, and aren't known to be a real contact's.", "properties": {}}, "notes": ["every interface is clean and at 0 K; the search lets the outer 3 to 4 Å of each crystal mix, which for a reactive metal can take up most or all of the contact, as that may be only 11 Å thick", "the search is short and can miss the lowest arrangement, and the barriers have no image lowering or band bending", "the k-mesh is shifted to leave out the zone's centre, so states at a band's very edge aren't sampled; a negative barrier means that the Fermi level lies in the band, and its size is rough", "VASP supplied the band edges' small steps from the k-mesh to the true extrema, and the spin–orbit shift", "SiGe is an ordered crystal, which stands for the alloy with equal parts"], "caution": "Some of these results are doubtful; see the notes after them.", "electron_barrier_eV": 0.48, "hole_barrier_eV": 0.55, "hse06_band_gap_eV": 1.03, "interface_energy_J_per_m2": 1.04, "interface_energy_with_no_reservoir_J_per_m2": 1.27, "values_are": "means over the cells", "cells_without_a_result": 0, "barrier_standard_error_eV": 0.13, "barrier_standard_error_is": "from the difference between a cell's two interfaces", "chemical_potentials_against_the_elements_eV": {"Si": 0.01, "Ge": 0.01, "Hf": -0.84, "Ga": -0.27}, "cells": [{"contact_face": "(001)", "contact_strains_percent": [1.6, 1.6], "area_angstrom2": 61.5, "formula": "Ga41Ge32Hf17Si33", "electron_barrier_eV": 0.27, "hole_barrier_eV": 0.77, "interface_energy_J_per_m2": 1.02, "rough_electron_barriers_at_the_semiconductors_upper_and_lower_faces_from_the_field_in_its_middle_eV": [-0.13, 0.66], "depth_of_the_deepest_atom_whose_bonding_differs_from_the_bulks_angstrom": 4.1, "k_mesh": [4, 4, 1], "largest_force_eV_per_angstrom": 0.073, "relaxation_settled": true, "thickest_mixed_layer_angstrom": 0.6, "contact_atoms": 58, "contact_atoms_over_3.6_angstrom_from_the_semiconductors": 40, "structure_from_the_learned_potential": {"lattice_angstrom": [[7.841, 0.0, 0.0], [0.0, 7.841, 0.0], [3.758, 1.962, 38.36]], "species": ["Ga", "Ga", "Ga", "Ga", "Ga", "Ga", "Ga", "Ga", "Ga", "Ga", "Ga", "Ga", "Hf", "Hf", "Hf", "Hf", "Si", "Ga", "Ge", "Ge", "Ge", "Ge", "Si", "Si", "Si", "Si", "Ge", "Ge", "Ge", "Ge", "Si", "Si", "Si", "Si", "Ge", "Ge", "Ge", "Ge", "Si", "Si", "Si", "Si", "Ge", "Ge", "Ge", "Ge", "Si", "Si", "Si", "Si", "Ge", "Ge", "Ge", "Ge", "Si", "Si", "Si", "Si", "Ge", "Ge", "Ge", "Ge", "Si", "Si", "Si", "Si", "Ge", "Ge", "Ge", "Ge", "Si", "Si", "Si", "Si", "Ge", "Ge", "Ge", "Ge", "Hf", "Si", "Si", "Si", "Si", "Hf", "Hf", "Hf", "Hf", "Ga", "Ga", "Ga", "Ga", "Ga", "Ga", "Ga", "Ga", "Ga", "Ga", "Ga", "Ga", "Hf", "Hf", "Hf", "Hf", "Ga", "Ga", "Ga", "Ga", "Ga", "Ga", "Ga", "Ga", "Ga", "Ga", "Ga", "Ga", "Hf", "Hf", "Hf", "Hf", "Ga", "Ga", "Ga", "Ga"], "cartesian_positions_angstrom": [[2.104, 3.927, -15.002], [6.028, 3.926, -15.003], [4.052, 5.886, -14.994], [0.16, 5.888, -14.986], [4.053, 1.97, -14.992], [2.111, 0.006, -14.997], [6.029, 0.007, -14.995], [0.158, 1.968, -14.985], [6.037, 5.869, -12.961], [2.116, 1.996, -12.906], [2.117, 5.858, -12.904], [6.036, 1.986, -12.956], [4.062, 3.925, -12.75], [0.137, 3.926, -12.743], [4.084, 7.847, -12.743], [0.206, 7.847, -12.714], [2.21, 0.006, -10.889], [6.09, 7.84, -10.823], [3.945, 5.662, -10.552], [3.935, 2.188, -10.555], [0.021, 5.633, -10.535], [7.854, 2.216, -10.539], [1.961, 5.915, -9.095], [1.953, 1.939, -9.097], [5.872, 1.989, -9.063], [5.881, 5.86, -9.057], [5.878, 7.846, -7.643], [1.951, 0.005, -7.628], [1.978, 3.925, -7.667], [5.885, 3.922, -7.606], [3.911, 3.922, -6.243], [3.913, 0.002, -6.245], [0.024, 3.922, -6.252], [-0.005, 0.002, -6.241], [3.921, 5.881, -4.852], [3.921, 1.96, -4.852], [0.0, 5.881, -4.852], [0.0, 1.96, -4.852], [5.881, 1.96, -3.465], [5.881, 5.881, -3.465], [1.96, 1.96, -3.465], [1.96, 5.881, -3.465], [5.881, 3.921, -2.079], [5.881, 0.0, -2.079], [1.96, 3.921, -2.079], [1.96, 0.0, -2.079], [0.0, 0.0, -0.693], [0.0, 3.921, -0.693], [3.921, 0.0, -0.693], [3.921, 3.921, -0.693], [0.0, 1.96, 0.693], [0.0, 5.881, 0.693], [3.921, 1.96, 0.693], [3.921, 5.881, 0.693], [1.96, 5.881, 2.079], [1.96, 1.96, 2.079], [5.881, 5.881, 2.079], [5.881, 1.96, 2.079], [1.96, 0.0, 3.465], [1.96, 3.921, 3.465], [5.881, 0.0, 3.465], [5.881, 3.921, 3.465], [3.921, 3.921, 4.852], [3.921, 0.0, 4.852], [7.841, 3.921, 4.852], [7.841, 0.0, 4.852], [3.919, 5.88, 6.203], [3.924, 1.959, 6.249], [7.841, 5.88, 6.236], [7.842, 1.959, 6.275], [5.848, 5.876, 7.6], [1.989, 5.876, 7.603], [5.867, 1.958, 7.706], [1.978, 1.955, 7.702], [1.918, 7.801, 9.049], [5.917, 7.799, 9.048], [1.915, 3.947, 9.047], [5.916, 3.953, 9.049], [3.92, 1.952, 9.873], [3.914, 7.057, 10.3], [3.911, 4.694, 10.293], [7.838, 7.086, 10.32], [7.837, 4.675, 10.319], [5.843, 0.057, 12.117], [1.984, 0.058, 12.118], [5.843, 3.856, 12.117], [1.983, 3.854, 12.118], [-0.005, 1.957, 12.111], [3.914, 5.878, 12.601], [3.915, 1.957, 12.613], [-0.007, 5.878, 12.606], [5.887, 1.958, 14.466], [-0.019, 0.058, 14.452], [1.925, 1.959, 14.462], [-0.019, 3.862, 14.453], [3.903, 3.884, 14.502], [3.904, 0.034, 14.504], [5.872, 5.881, 14.488], [1.946, 5.878, 14.486], [3.908, 5.881, 16.682], [3.907, 1.96, 16.699], [-0.012, 5.881, 16.663], [-0.013, 1.961, 16.709], [5.872, 3.922, 16.823], [5.872, 0.002, 16.83], [1.947, 3.921, 16.821], [1.947, 0.003, 16.816], [3.904, 3.925, 18.927], [3.902, 0.004, 18.927], [-0.014, 3.936, 18.929], [-0.012, -0.008, 18.93], [5.867, 5.884, 18.928], [5.857, 1.966, 18.932], [1.939, 5.886, 18.929], [1.951, 1.964, 18.934], [1.948, 0.007, 21.152], [1.948, 3.923, 21.152], [5.866, 0.005, 21.146], [5.866, 3.924, 21.146], [3.909, 5.887, 21.147], [3.91, 1.966, 21.142], [-0.012, 5.887, 21.17], [-0.011, 1.966, 21.113]]}, "structure_relaxed_in_r2scan": {"lattice_angstrom": [[7.841, 0.0, 0.0], [0.0, 7.841, 0.0], [3.74, 1.958, 38.386]], "species": ["Ga", "Ga", "Ga", "Ga", "Ga", "Ga", "Ga", "Ga", "Ga", "Ga", "Ga", "Ga", "Hf", "Hf", "Hf", "Hf", "Si", "Ga", "Ge", "Ge", "Ge", "Ge", "Si", "Si", "Si", "Si", "Ge", "Ge", "Ge", "Ge", "Si", "Si", "Si", "Si", "Ge", "Ge", "Ge", "Ge", "Si", "Si", "Si", "Si", "Ge", "Ge", "Ge", "Ge", "Si", "Si", "Si", "Si", "Ge", "Ge", "Ge", "Ge", "Si", "Si", "Si", "Si", "Ge", "Ge", "Ge", "Ge", "Si", "Si", "Si", "Si", "Ge", "Ge", "Ge", "Ge", "Si", "Si", "Si", "Si", "Ge", "Ge", "Ge", "Ge", "Hf", "Si", "Si", "Si", "Si", "Hf", "Hf", "Hf", "Hf", "Ga", "Ga", "Ga", "Ga", "Ga", "Ga", "Ga", "Ga", "Ga", "Ga", "Ga", "Ga", "Hf", "Hf", "Hf", "Hf", "Ga", "Ga", "Ga", "Ga", "Ga", "Ga", "Ga", "Ga", "Ga", "Ga", "Ga", "Ga", "Hf", "Hf", "Hf", "Hf", "Ga", "Ga", "Ga", "Ga"], "cartesian_positions_angstrom": [[2.15, 3.924, -15.05], [6.046, 3.924, -15.051], [4.082, 5.87, -15.015], [0.171, 5.878, -14.983], [4.082, 1.978, -15.015], [2.146, 0.003, -14.988], [6.063, 0.004, -14.993], [0.172, 1.97, -14.983], [6.049, 5.849, -12.939], [2.128, 2.014, -12.907], [2.128, 5.832, -12.909], [6.05, 1.997, -12.938], [4.084, 3.923, -12.726], [0.148, 3.923, -12.669], [4.106, 7.844, -12.767], [0.235, 7.843, -12.697], [2.296, 0.003, -10.91], [6.152, 7.844, -10.835], [3.936, 5.664, -10.588], [3.936, 2.181, -10.588], [-0.004, 5.646, -10.527], [7.837, 2.2, -10.528], [1.939, 5.926, -9.1], [1.939, 1.918, -9.1], [5.857, 1.983, -9.061], [5.857, 5.86, -9.06], [5.867, 7.842, -7.633], [1.943, 0.001, -7.624], [1.992, 3.921, -7.694], [5.88, 3.922, -7.62], [3.91, 3.921, -6.246], [3.906, 0.0, -6.236], [0.034, 3.921, -6.267], [-0.009, 0.0, -6.231], [3.921, 5.881, -4.852], [3.921, 1.96, -4.852], [0.0, 5.881, -4.852], [0.0, 1.96, -4.852], [5.881, 1.96, -3.465], [5.881, 5.881, -3.465], [1.96, 1.96, -3.465], [1.96, 5.881, -3.465], [5.881, 3.921, -2.079], [5.881, 0.0, -2.079], [1.96, 3.921, -2.079], [1.96, 0.0, -2.079], [0.0, 0.0, -0.693], [0.0, 3.921, -0.693], [3.921, 0.0, -0.693], [3.921, 3.921, -0.693], [0.0, 1.96, 0.693], [0.0, 5.881, 0.693], [3.921, 1.96, 0.693], [3.921, 5.881, 0.693], [1.96, 5.881, 2.079], [1.96, 1.96, 2.079], [5.881, 5.881, 2.079], [5.881, 1.96, 2.079], [1.96, 0.0, 3.465], [1.96, 3.921, 3.465], [5.881, 0.0, 3.465], [5.881, 3.921, 3.465], [3.921, 3.921, 4.852], [3.921, 0.0, 4.852], [7.841, 3.921, 4.852], [7.841, 0.0, 4.852], [3.919, 5.881, 6.23], [3.921, 1.96, 6.265], [7.839, 5.881, 6.257], [7.84, 1.96, 6.246], [5.855, 5.881, 7.622], [1.981, 5.881, 7.621], [5.897, 1.96, 7.677], [1.944, 1.961, 7.674], [1.903, 7.822, 9.068], [5.926, 7.824, 9.07], [1.904, 3.94, 9.069], [5.928, 3.939, 9.07], [3.913, 1.962, 9.756], [3.914, 7.045, 10.305], [3.916, 4.719, 10.305], [7.837, 7.059, 10.326], [7.837, 4.704, 10.326], [5.862, 0.057, 12.074], [1.966, 0.057, 12.073], [5.862, 3.865, 12.075], [1.965, 3.865, 12.074], [-0.007, 1.961, 11.728], [3.914, 5.882, 12.571], [3.914, 1.961, 12.471], [-0.008, 5.882, 12.576], [5.927, 1.961, 14.353], [-0.013, 0.069, 14.377], [1.893, 1.96, 14.352], [-0.013, 3.853, 14.378], [3.907, 3.889, 14.448], [3.907, 0.034, 14.448], [5.865, 5.881, 14.467], [1.956, 5.881, 14.466], [3.909, 5.882, 16.661], [3.91, 1.961, 16.648], [-0.01, 5.881, 16.638], [-0.01, 1.961, 16.633], [5.878, 3.909, 16.728], [5.878, 0.013, 16.726], [1.942, 3.908, 16.734], [1.942, 0.014, 16.734], [3.911, 3.918, 18.909], [3.912, 0.004, 18.909], [-0.01, 3.913, 18.902], [-0.01, 0.009, 18.902], [5.865, 5.882, 18.91], [5.869, 1.961, 18.941], [1.951, 5.882, 18.912], [1.954, 1.961, 18.942], [1.951, 0.006, 21.137], [1.952, 3.916, 21.138], [5.863, 0.002, 21.135], [5.863, 3.92, 21.135], [3.908, 5.882, 21.131], [3.909, 1.961, 21.177], [-0.011, 5.882, 21.068], [-0.016, 1.961, 21.169]]}}, {"contact_face": "(112)", "contact_strains_percent": [5.2, 1.6], "area_angstrom2": 61.5, "formula": "Ga36Ge36Hf12Si32", "electron_barrier_eV": 0.68, "hole_barrier_eV": 0.36, "interface_energy_J_per_m2": 0.89, "k_mesh": [4, 4, 1], "largest_force_eV_per_angstrom": 0.083, "relaxation_settled": true, "thickest_mixed_layer_angstrom": 0.0, "contact_atoms": 48, "contact_atoms_over_3.6_angstrom_from_the_semiconductors": 32, "structure_from_the_learned_potential": {"lattice_angstrom": [[7.841, 0.0, 0.0], [0.0, 7.841, 0.0], [1.263, -1.277, 38.004]], "species": ["Ga", "Ga", "Ga", "Ga", "Ga", "Ga", "Hf", "Hf", "Hf", "Hf", "Ga", "Ga", "Ga", "Ga", "Ga", "Ga", "Ge", "Ge", "Ge", "Ge", "Si", "Si", "Si", "Si", "Ge", "Ge", "Ge", "Ge", "Si", "Si", "Si", "Si", "Ge", "Ge", "Ge", "Ge", "Si", "Si", "Si", "Si", "Ge", "Ge", "Ge", "Ge", "Si", "Si", "Si", "Si", "Ge", "Ge", "Ge", "Ge", "Si", "Si", "Si", "Si", "Ge", "Ge", "Ge", "Ge", "Si", "Si", "Si", "Si", "Ge", "Ge", "Ge", "Ge", "Si", "Si", "Si", "Si", "Ge", "Ge", "Ge", "Ge", "Si", "Si", "Si", "Si", "Ge", "Ge", "Ge", "Ge", "Ga", "Ga", "Ga", "Ga", "Hf", "Hf", "Ga", "Ga", "Hf", "Hf", "Ga", "Ga", "Ga", "Ga", "Ga", "Ga", "Ga", "Ga", "Ga", "Ga", "Ga", "Ga", "Hf", "Hf", "Ga", "Ga", "Ga", "Ga", "Ga", "Ga", "Hf", "Hf"], "cartesian_positions_angstrom": [[1.936, 3.951, -14.962], [5.856, 7.871, -14.963], [2.924, 1.071, -14.879], [6.844, 4.991, -14.879], [3.967, 5.922, -14.882], [0.048, 2.001, -14.882], [4.931, 2.977, -14.798], [1.01, 6.898, -14.799], [0.062, 3.918, -12.638], [3.982, -0.002, -12.638], [2.366, 5.488, -12.635], [1.155, 0.925, -12.521], [6.288, 1.565, -12.638], [5.075, 4.846, -12.522], [6.942, 6.812, -12.526], [3.021, 2.893, -12.527], [3.957, 6.322, -10.405], [7.835, 5.513, -10.408], [0.036, 2.4, -10.405], [3.914, 1.594, -10.408], [1.97, 5.897, -9.07], [5.89, 1.976, -9.07], [5.896, 5.874, -9.03], [1.976, 1.954, -9.03], [1.998, 3.935, -7.65], [5.918, 0.015, -7.651], [1.927, 7.838, -7.632], [5.848, 3.917, -7.632], [3.917, 3.92, -6.224], [3.926, 0.002, -6.269], [0.006, 3.923, -6.269], [-0.003, -0.0, -6.224], [3.921, 5.881, -4.852], [3.921, 1.96, -4.852], [0.0, 5.881, -4.852], [0.0, 1.96, -4.852], [5.881, 1.96, -3.465], [5.881, 5.881, -3.465], [1.96, 1.96, -3.465], [1.96, 5.881, -3.465], [5.881, 3.921, -2.079], [5.881, 0.0, -2.079], [1.96, 3.921, -2.079], [1.96, 0.0, -2.079], [0.0, 0.0, -0.693], [0.0, 3.921, -0.693], [3.921, 0.0, -0.693], [3.921, 3.921, -0.693], [0.0, 1.96, 0.693], [0.0, 5.881, 0.693], [3.921, 1.96, 0.693], [3.921, 5.881, 0.693], [1.96, 5.881, 2.079], [1.96, 1.96, 2.079], [5.881, 5.881, 2.079], [5.881, 1.96, 2.079], [1.96, 0.0, 3.465], [1.96, 3.921, 3.465], [5.881, 0.0, 3.465], [5.881, 3.921, 3.465], [3.921, 3.921, 4.852], [3.921, 0.0, 4.852], [7.841, 3.921, 4.852], [7.841, 0.0, 4.852], [3.905, 5.878, 6.241], [3.937, 1.961, 6.244], [7.856, 5.882, 6.244], [7.824, 1.957, 6.242], [5.877, 5.874, 7.6], [1.957, 1.953, 7.6], [5.881, 1.96, 7.673], [1.961, 5.88, 7.67], [5.869, 7.792, 9.022], [1.948, 3.873, 9.02], [5.891, 3.961, 9.038], [1.97, 0.038, 9.037], [7.828, 0.008, 10.411], [3.906, 3.927, 10.411], [3.927, -0.001, 10.458], [0.008, 3.919, 10.458], [3.537, 5.86, 11.789], [7.457, 1.94, 11.79], [4.349, 1.989, 11.79], [0.428, 5.909, 11.789], [4.847, 4.967, 13.89], [0.926, 1.047, 13.89], [6.796, 7.02, 13.892], [2.875, 3.099, 13.892], [5.873, 2.007, 14.024], [1.953, 5.927, 14.024], [3.515, 0.399, 14.029], [7.436, 4.32, 14.029], [4.939, 6.873, 16.183], [1.018, 2.952, 16.183], [0.04, 5.917, 16.256], [3.961, 1.996, 16.256], [6.979, 0.922, 16.24], [3.058, 4.842, 16.24], [1.987, -0.05, 16.336], [5.908, 3.871, 16.336], [7.005, 2.848, 18.534], [3.085, 6.769, 18.534], [1.068, 4.784, 18.502], [4.988, 0.863, 18.502], [5.929, 5.869, 18.584], [2.008, 1.948, 18.584], [0.128, 7.744, 18.563], [4.049, 3.823, 18.563], [6.086, 7.683, 20.838], [2.166, 3.763, 20.839], [0.19, 1.744, 20.872], [4.111, 5.665, 20.872], [5.219, 2.662, 20.781], [1.299, 6.582, 20.781], [7.064, 4.733, 20.824], [3.144, 0.812, 20.824]]}, "structure_relaxed_in_r2scan": {"lattice_angstrom": [[7.841, 0.0, 0.0], [0.0, 7.841, 0.0], [1.21, -1.253, 38.038]], "species": ["Ga", "Ga", "Ga", "Ga", "Ga", "Ga", "Hf", "Hf", "Hf", "Hf", "Ga", "Ga", "Ga", "Ga", "Ga", "Ga", "Ge", "Ge", "Ge", "Ge", "Si", "Si", "Si", "Si", "Ge", "Ge", "Ge", "Ge", "Si", "Si", "Si", "Si", "Ge", "Ge", "Ge", "Ge", "Si", "Si", "Si", "Si", "Ge", "Ge", "Ge", "Ge", "Si", "Si", "Si", "Si", "Ge", "Ge", "Ge", "Ge", "Si", "Si", "Si", "Si", "Ge", "Ge", "Ge", "Ge", "Si", "Si", "Si", "Si", "Ge", "Ge", "Ge", "Ge", "Si", "Si", "Si", "Si", "Ge", "Ge", "Ge", "Ge", "Si", "Si", "Si", "Si", "Ge", "Ge", "Ge", "Ge", "Ga", "Ga", "Ga", "Ga", "Hf", "Hf", "Ga", "Ga", "Hf", "Hf", "Ga", "Ga", "Ga", "Ga", "Ga", "Ga", "Ga", "Ga", "Ga", "Ga", "Ga", "Ga", "Hf", "Hf", "Ga", "Ga", "Ga", "Ga", "Ga", "Ga", "Hf", "Hf"], "cartesian_positions_angstrom": [[1.945, 3.931, -14.982], [5.866, 7.852, -14.982], [2.891, 1.114, -14.886], [6.812, 5.035, -14.886], [3.968, 5.868, -14.856], [0.048, 1.947, -14.856], [4.972, 2.936, -14.783], [1.052, 6.856, -14.783], [0.075, 3.906, -12.665], [3.996, -0.014, -12.665], [2.32, 5.525, -12.552], [1.186, 0.881, -12.544], [6.241, 1.603, -12.552], [5.107, 4.802, -12.545], [6.922, 6.828, -12.56], [3.002, 2.908, -12.56], [3.952, 6.355, -10.391], [7.821, 5.522, -10.425], [0.031, 2.434, -10.391], [3.9, 1.601, -10.425], [1.956, 5.895, -9.068], [5.876, 1.974, -9.068], [5.897, 5.871, -9.027], [1.976, 1.95, -9.027], [1.996, 3.931, -7.652], [5.917, 0.01, -7.652], [1.922, 7.837, -7.632], [5.842, 3.916, -7.632], [3.916, 3.92, -6.218], [3.924, 0.002, -6.271], [0.003, 3.923, -6.271], [-0.005, -0.0, -6.218], [3.921, 5.881, -4.852], [3.921, 1.96, -4.852], [0.0, 5.881, -4.852], [0.0, 1.96, -4.852], [5.881, 1.96, -3.465], [5.881, 5.881, -3.465], [1.96, 1.96, -3.465], [1.96, 5.881, -3.465], [5.881, 3.921, -2.079], [5.881, 0.0, -2.079], [1.96, 3.921, -2.079], [1.96, 0.0, -2.079], [0.0, 0.0, -0.693], [0.0, 3.921, -0.693], [3.921, 0.0, -0.693], [3.921, 3.921, -0.693], [0.0, 1.96, 0.693], [0.0, 5.881, 0.693], [3.921, 1.96, 0.693], [3.921, 5.881, 0.693], [1.96, 5.881, 2.079], [1.96, 1.96, 2.079], [5.881, 5.881, 2.079], [5.881, 1.96, 2.079], [1.96, 0.0, 3.465], [1.96, 3.921, 3.465], [5.881, 0.0, 3.465], [5.881, 3.921, 3.465], [3.921, 3.921, 4.852], [3.921, 0.0, 4.852], [7.841, 3.921, 4.852], [7.841, 0.0, 4.852], [3.903, 5.878, 6.244], [3.938, 1.962, 6.244], [7.86, 5.882, 6.245], [7.824, 1.957, 6.243], [5.881, 5.873, 7.594], [1.96, 1.953, 7.594], [5.883, 1.959, 7.672], [1.962, 5.88, 7.674], [5.875, 7.792, 9.02], [1.954, 3.87, 9.021], [5.891, 3.958, 9.037], [1.971, 0.039, 9.038], [7.832, 0.008, 10.41], [3.912, 3.93, 10.41], [3.932, -0.011, 10.456], [0.011, 3.91, 10.456], [3.557, 5.849, 11.807], [7.478, 1.928, 11.807], [4.387, 1.987, 11.776], [0.466, 5.907, 11.776], [4.873, 4.934, 13.931], [0.952, 1.014, 13.931], [6.751, 7.042, 13.904], [2.83, 3.121, 13.904], [5.869, 2.009, 14.045], [1.948, 5.93, 14.045], [3.565, 0.335, 13.931], [7.485, 4.256, 13.931], [4.9, 6.904, 16.161], [0.979, 2.983, 16.161], [-0.009, 5.898, 16.228], [3.912, 1.977, 16.228], [7.012, 0.889, 16.251], [3.091, 4.81, 16.251], [1.975, -0.052, 16.355], [5.895, 3.869, 16.355], [6.997, 2.832, 18.57], [3.077, 6.752, 18.57], [1.108, 4.821, 18.522], [5.028, 0.9, 18.522], [6.01, 5.805, 18.502], [2.089, 1.884, 18.502], [0.133, 7.765, 18.595], [4.053, 3.844, 18.595], [6.048, 7.697, 20.838], [2.127, 3.776, 20.838], [0.195, 1.809, 20.884], [4.116, 5.73, 20.884], [5.113, 2.776, 20.897], [1.193, 6.697, 20.896], [7.056, 4.758, 20.816], [3.135, 0.837, 20.816]]}}, {"contact_face": "(001)", "contact_strains_percent": [1.6, 1.6], "area_angstrom2": 76.9, "formula": "Ga50Ge43Hf20Si40", "electron_barrier_eV": 0.5, "hole_barrier_eV": 0.54, "interface_energy_J_per_m2": 1.23, "rough_electron_barriers_at_the_semiconductors_upper_and_lower_faces_from_the_field_in_its_middle_eV": [0.42, 0.57], "k_mesh": [4, 4, 1], "largest_force_eV_per_angstrom": 0.105, "relaxation_settled": true, "thickest_mixed_layer_angstrom": 0.6, "contact_atoms": 70, "contact_atoms_over_3.6_angstrom_from_the_semiconductors": 51, "structure_from_the_learned_potential": {"lattice_angstrom": [[3.921, 7.841, 0.0], [-7.841, 3.921, 0.0], [-0.764, -2.963, 38.761]], "species": ["Ga", "Ga", "Ga", "Ga", "Ga", "Ga", "Ga", "Ga", "Ga", "Ga", "Ga", "Hf", "Hf", "Hf", "Ga", "Ga", "Hf", "Ga", "Ga", "Ge", "Ge", "Ge", "Ge", "Ge", "Si", "Si", "Si", "Si", "Si", "Ge", "Ge", "Ge", "Ge", "Ge", "Si", "Si", "Si", "Si", "Si", "Ge", "Ge", "Ge", "Ge", "Ge", "Si", "Si", "Si", "Si", "Si", "Ge", "Ge", "Ge", "Ge", "Ge", "Si", "Si", "Si", "Si", "Si", "Ge", "Ge", "Ge", "Ge", "Ge", "Si", "Si", "Si", "Si", "Si", "Ge", "Ge", "Ge", "Ge", "Ge", "Si", "Si", "Si", "Si", "Si", "Ge", "Ge", "Ge", "Ge", "Ge", "Si", "Si", "Si", "Si", "Si", "Ge", "Ge", "Ge", "Ge", "Ge", "Si", "Si", "Si", "Si", "Si", "Hf", "Ge", "Ge", "Ge", "Hf", "Hf", "Hf", "Hf", "Ga", "Hf", "Ga", "Ga", "Ga", "Ga", "Ga", "Ga", "Ga", "Ga", "Ga", "Ga", "Ga", "Ga", "Ga", "Ga", "Hf", "Hf", "Hf", "Hf", "Hf", "Ga", "Ga", "Ga", "Ga", "Ga", "Ga", "Ga", "Ga", "Ga", "Ga", "Ga", "Ga", "Ga", "Ga", "Ga", "Hf", "Hf", "Hf", "Hf", "Hf", "Ga", "Ga", "Ga", "Ga", "Ga"], "cartesian_positions_angstrom": [[-3.675, 6.088, -14.504], [-3.246, 8.783, -14.514], [-0.774, 5.726, -14.53], [2.358, 8.14, -14.558], [1.899, 5.292, -14.593], [-6.73, 3.816, -14.448], [-1.194, 2.926, -14.513], [-6.344, 6.489, -14.519], [-0.305, 8.411, -14.4], [-3.957, 3.311, -14.337], [-2.342, 4.817, -12.564], [0.378, 4.182, -12.47], [-1.827, 9.848, -12.386], [-5.221, 5.174, -12.278], [1.773, 6.701, -12.36], [-4.436, 7.937, -12.269], [-2.351, 1.767, -12.196], [-0.604, 7.459, -11.858], [-7.788, 3.946, -11.876], [0.094, 2.24, -10.638], [-3.934, 9.64, -10.451], [-4.048, 2.97, -10.411], [-0.03, 5.555, -10.25], [-3.795, 5.597, -10.152], [-1.989, 2.015, -9.252], [-1.94, 9.87, -9.083], [1.986, 5.893, -9.004], [-5.934, 5.875, -9.026], [-1.888, 5.859, -8.83], [1.953, 7.918, -7.72], [-1.912, 7.915, -7.633], [-5.964, 3.93, -7.612], [-5.859, 7.847, -7.627], [-1.941, 3.837, -7.596], [0.035, 7.857, -6.254], [-3.95, 3.905, -6.261], [-3.892, 7.848, -6.25], [-0.059, 0.017, -6.24], [0.019, 3.904, -6.232], [-3.921, 1.96, -4.852], [-3.921, 5.881, -4.852], [-3.921, 9.802, -4.852], [0.0, 1.96, -4.852], [0.0, 5.881, -4.852], [1.96, 5.881, -3.465], [-1.96, 1.96, -3.465], [-1.96, 5.881, -3.465], [-1.96, 9.802, -3.465], [-5.881, 5.881, -3.465], [1.96, 7.841, -2.079], [-1.96, 3.921, -2.079], [-1.96, 7.841, -2.079], [-5.881, 3.921, -2.079], [1.96, 3.921, -2.079], [-3.921, 7.841, -0.693], [0.0, 0.0, -0.693], [0.0, 3.921, -0.693], [0.0, 7.841, -0.693], [-3.921, 3.921, -0.693], [-3.921, 9.802, 0.693], [0.0, 1.96, 0.693], [0.0, 5.881, 0.693], [-3.921, 1.96, 0.693], [-3.921, 5.881, 0.693], [-1.96, 5.881, 2.079], [-1.96, 9.802, 2.079], [-5.881, 5.881, 2.079], [1.96, 5.881, 2.079], [-1.96, 1.96, 2.079], [-1.96, 7.841, 3.465], [-5.881, 3.921, 3.465], [1.96, 3.921, 3.465], [1.96, 7.841, 3.465], [-1.96, 3.921, 3.465], [0.0, 3.921, 4.852], [0.0, 7.841, 4.852], [-3.921, 3.921, 4.852], [-3.921, 7.841, 4.852], [0.0, 0.0, 4.852], [-0.028, 5.879, 6.25], [-3.886, 1.962, 6.233], [-3.921, 5.88, 6.25], [-3.955, 9.798, 6.233], [0.027, 1.96, 6.251], [-1.961, 9.8, 7.576], [-1.932, 1.959, 7.629], [1.93, 5.874, 7.627], [-1.989, 5.866, 7.675], [-5.853, 5.888, 7.676], [1.957, 7.835, 8.982], [-2.005, 3.902, 9.046], [-1.952, 7.849, 9.017], [-5.842, 7.85, 9.044], [-5.887, 3.906, 9.024], [-0.003, 3.911, 10.349], [0.086, 8.014, 10.544], [-4.019, 11.573, 10.546], [-3.837, 3.624, 10.637], [-4.009, 8.121, 10.631], [-1.964, 9.796, 10.874], [-3.912, 5.873, 11.36], [0.736, 5.916, 11.441], [-0.747, 1.907, 11.447], [-3.18, 1.714, 12.878], [-4.669, 10.028, 12.874], [-5.596, 4.624, 13.108], [-2.251, 7.123, 13.11], [-2.688, 4.394, 13.152], [-0.002, 3.911, 13.237], [-5.161, 7.35, 13.136], [-1.964, 9.797, 13.568], [0.446, 6.739, 13.769], [-0.448, 1.085, 13.778], [-3.936, 5.871, 15.336], [-4.29, 3.149, 15.373], [-3.574, 8.603, 15.367], [-1.267, 5.464, 15.412], [-6.589, 6.285, 15.421], [-1.634, 2.783, 15.416], [1.611, 5.036, 15.42], [-0.833, 8.301, 15.448], [-3.097, 11.286, 15.453], [1.953, 7.834, 15.535], [0.368, 6.659, 17.619], [-1.966, 9.794, 17.64], [-0.388, 1.171, 17.617], [-2.754, 4.312, 17.623], [-5.1, 7.436, 17.626], [-2.366, 7.058, 17.67], [3.125, 6.268, 17.832], [0.778, 9.405, 17.823], [-5.49, 4.693, 17.742], [-0.01, 3.916, 17.656], [-1.191, 5.496, 19.862], [-3.509, 8.598, 19.868], [1.94, 7.843, 19.874], [-4.319, 3.124, 19.88], [1.148, 2.345, 19.844], [-0.816, 8.21, 19.89], [-3.125, 11.363, 19.874], [-1.56, 2.749, 19.864], [-3.908, 5.878, 19.859], [1.524, 5.098, 19.851], [3.135, 6.24, 22.042], [0.753, 9.393, 22.084], [-5.484, 4.695, 22.066], [-0.022, 3.948, 22.076], [-2.361, 7.042, 22.146], [0.383, 6.67, 22.128], [-1.976, 9.784, 22.181], [-0.409, 1.169, 22.137], [-2.754, 4.304, 22.075], [-5.111, 7.433, 21.98]]}, "structure_relaxed_in_r2scan": {"lattice_angstrom": [[3.921, 7.841, 0.0], [-7.841, 3.921, 0.0], [-0.783, -2.921, 38.744]], "species": ["Ga", "Ga", "Ga", "Ga", "Ga", "Ga", "Ga", "Ga", "Ga", "Ga", "Ga", "Hf", "Hf", "Hf", "Ga", "Ga", "Hf", "Ga", "Ga", "Ge", "Ge", "Ge", "Ge", "Ge", "Si", "Si", "Si", "Si", "Si", "Ge", "Ge", "Ge", "Ge", "Ge", "Si", "Si", "Si", "Si", "Si", "Ge", "Ge", "Ge", "Ge", "Ge", "Si", "Si", "Si", "Si", "Si", "Ge", "Ge", "Ge", "Ge", "Ge", "Si", "Si", "Si", "Si", "Si", "Ge", "Ge", "Ge", "Ge", "Ge", "Si", "Si", "Si", "Si", "Si", "Ge", "Ge", "Ge", "Ge", "Ge", "Si", "Si", "Si", "Si", "Si", "Ge", "Ge", "Ge", "Ge", "Ge", "Si", "Si", "Si", "Si", "Si", "Ge", "Ge", "Ge", "Ge", "Ge", "Si", "Si", "Si", "Si", "Si", "Hf", "Ge", "Ge", "Ge", "Hf", "Hf", "Hf", "Hf", "Ga", "Hf", "Ga", "Ga", "Ga", "Ga", "Ga", "Ga", "Ga", "Ga", "Ga", "Ga", "Ga", "Ga", "Ga", "Ga", "Hf", "Hf", "Hf", "Hf", "Hf", "Ga", "Ga", "Ga", "Ga", "Ga", "Ga", "Ga", "Ga", "Ga", "Ga", "Ga", "Ga", "Ga", "Ga", "Ga", "Hf", "Hf", "Hf", "Hf", "Hf", "Ga", "Ga", "Ga", "Ga", "Ga"], "cartesian_positions_angstrom": [[-3.642, 6.019, -14.487], [-3.241, 8.728, -14.455], [-0.751, 5.678, -14.502], [2.36, 8.131, -14.515], [1.906, 5.226, -14.559], [-6.686, 3.79, -14.446], [-1.15, 2.901, -14.497], [-6.314, 6.46, -14.492], [-0.341, 8.329, -14.34], [-3.894, 3.23, -14.336], [-2.292, 4.76, -12.529], [0.403, 4.112, -12.419], [-1.816, 9.857, -12.397], [-5.162, 5.151, -12.248], [1.73, 6.715, -12.326], [-4.339, 7.834, -12.212], [-2.308, 1.789, -12.142], [-0.497, 7.693, -11.563], [-7.759, 3.92, -11.928], [0.128, 2.149, -10.656], [-3.988, 9.63, -10.496], [-4.09, 2.978, -10.419], [-0.07, 5.588, -10.266], [-3.816, 5.581, -10.095], [-2.017, 2.005, -9.24], [-1.981, 9.878, -9.098], [1.95, 5.913, -9.013], [-5.959, 5.882, -8.983], [-1.9, 5.858, -8.796], [1.947, 7.92, -7.708], [-1.928, 7.928, -7.633], [-5.965, 3.924, -7.604], [-5.878, 7.874, -7.623], [-1.944, 3.827, -7.589], [0.023, 7.859, -6.252], [-3.951, 3.901, -6.252], [-3.905, 7.851, -6.252], [-0.06, 0.016, -6.233], [0.013, 3.906, -6.218], [-3.921, 1.96, -4.852], [-3.921, 5.881, -4.852], [-3.921, 9.802, -4.852], [0.0, 1.96, -4.852], [0.0, 5.881, -4.852], [1.96, 5.881, -3.465], [-1.96, 1.96, -3.465], [-1.96, 5.881, -3.465], [-1.96, 9.802, -3.465], [-5.881, 5.881, -3.465], [1.96, 7.841, -2.079], [-1.96, 3.921, -2.079], [-1.96, 7.841, -2.079], [-5.881, 3.921, -2.079], [1.96, 3.921, -2.079], [-3.921, 7.841, -0.693], [0.0, 0.0, -0.693], [0.0, 3.921, -0.693], [0.0, 7.841, -0.693], [-3.921, 3.921, -0.693], [-3.921, 9.802, 0.693], [0.0, 1.96, 0.693], [0.0, 5.881, 0.693], [-3.921, 1.96, 0.693], [-3.921, 5.881, 0.693], [-1.96, 5.881, 2.079], [-1.96, 9.802, 2.079], [-5.881, 5.881, 2.079], [1.96, 5.881, 2.079], [-1.96, 1.96, 2.079], [-1.96, 7.841, 3.465], [-5.881, 3.921, 3.465], [1.96, 3.921, 3.465], [1.96, 7.841, 3.465], [-1.96, 3.921, 3.465], [0.0, 3.921, 4.852], [0.0, 7.841, 4.852], [-3.921, 3.921, 4.852], [-3.921, 7.841, 4.852], [0.0, 0.0, 4.852], [-0.032, 5.883, 6.237], [-3.904, 1.963, 6.24], [-3.92, 5.881, 6.239], [-3.936, 9.799, 6.24], [0.032, 1.958, 6.237], [-1.959, 9.801, 7.622], [-1.924, 1.964, 7.593], [1.924, 5.876, 7.591], [-1.992, 5.872, 7.658], [-5.85, 5.89, 7.657], [1.962, 7.839, 8.936], [-1.99, 3.902, 9.012], [-1.95, 7.831, 9.055], [-5.848, 7.861, 9.011], [-5.889, 3.93, 9.052], [0.002, 3.918, 10.319], [0.141, 8.031, 10.524], [-4.057, 11.565, 10.524], [-3.793, 3.624, 10.631], [-4.053, 8.139, 10.638], [-1.958, 9.8, 10.866], [-3.907, 5.88, 11.343], [0.665, 5.925, 11.449], [-0.655, 1.908, 11.447], [-3.239, 1.748, 12.779], [-4.599, 10.003, 12.776], [-5.66, 4.66, 13.094], [-2.172, 7.089, 13.096], [-2.707, 4.399, 13.079], [0.003, 3.91, 13.235], [-5.13, 7.351, 13.069], [-1.958, 9.796, 13.532], [0.505, 6.755, 13.784], [-0.501, 1.071, 13.783], [-3.923, 5.871, 15.305], [-4.264, 3.155, 15.358], [-3.578, 8.593, 15.35], [-1.241, 5.49, 15.424], [-6.602, 6.255, 15.43], [-1.605, 2.81, 15.402], [1.606, 5.013, 15.4], [-0.837, 8.29, 15.464], [-3.082, 11.3, 15.47], [1.959, 7.833, 15.599], [0.373, 6.669, 17.614], [-1.966, 9.787, 17.645], [-0.384, 1.159, 17.615], [-2.745, 4.296, 17.585], [-5.093, 7.451, 17.583], [-2.376, 7.045, 17.68], [3.131, 6.254, 17.731], [0.78, 9.416, 17.748], [-5.47, 4.695, 17.703], [0.002, 3.914, 17.71], [-1.181, 5.498, 19.862], [-3.525, 8.599, 19.865], [1.941, 7.837, 19.862], [-4.306, 3.132, 19.875], [1.178, 2.342, 19.845], [-0.807, 8.225, 19.882], [-3.123, 11.344, 19.858], [-1.568, 2.747, 19.858], [-3.91, 5.877, 19.869], [1.57, 5.091, 19.856], [3.141, 6.229, 22.049], [0.76, 9.381, 22.088], [-5.476, 4.694, 22.055], [-0.022, 3.932, 22.074], [-2.382, 7.02, 22.151], [0.374, 6.663, 22.136], [-1.971, 9.774, 22.162], [-0.408, 1.155, 22.089], [-2.75, 4.28, 22.201], [-5.126, 7.431, 22.168]]}}], "notes_on_the_results": {"notes": ["at electron barriers under 0.13 eV the Fermi level is inside r²SCAN's own conduction band, whose electrons may hold the barrier up", "the search could add or remove atoms at the chemical potentials given, as if from a reservoir, and the interface energy includes what that gained; had the two crystals been their only source, with pure elements left over, the same cells would give 1.27 J/m², or less if those elements reacted in turn"]}, "run_times": ["structure search with the learned potential PET-MAD, 3 runs (116 to 153 atoms): 524 to 825 s each on 16 vCPUs (AMD EPYC).", "r²SCAN relaxation in our DFT code, 3 runs (116 to 153 atoms): 140 to 414 s each on 16 vCPUs (AMD EPYC).", "r²SCAN single point in our DFT code (123 atoms): 1,008 s on 16 vCPUs (Intel Xeon).", "r²SCAN single point in our DFT code (116 atoms): 268 s on 16 vCPUs (Intel Xeon).", "r²SCAN single point in our DFT code (153 atoms): 155 s on 60 vCPUs (AMD EPYC)."]}